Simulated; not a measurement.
{"formula": "YCrC2", "space_group": "P6_3/mmc", "property": "orbital make-up of the electronic states", "method": {"name": "r²SCAN, with Löwdin's projections of the states", "program": "our DFT code", "known_error": "In our tests on 61 crystals, our DFT code and VASP agreed within 0.05 eV on a centre and 1 point on a share nine times in ten, but another choice of orbitals often changes a share by 10 to 60% of itself, and typically moves a centre by 0.1 eV, or by 0.3 for an early metal's d and 0.7 for a metal's p."}, "notes": ["Our DFT code projects the states on free atoms' orbitals, made orthogonal by Löwdin's method, and our own script averages over energy, so counts and shares are approximate.", "A shell's centre is the mean energy of the middle 80% of its filled states, over all its element's atoms, and its marks are the means around their 10% and 90% points. Its count includes its share of the bonds, so a formally empty shell has one too.", "Energies are from the Fermi level, and states are counted down to −17 eV. A shell may have gaps between its marks, so its centre is a mean and needn't be a level. Weight in a distant band can pull a mark far out, and the centre too.", "Densities of states are of both spins, and are converged to about 5%, except beside narrow peaks and in dips. Those at the Fermi level are averaged over about 0.1 eV, so beside a steep edge they take in its tail.", "The rest of the states lies in shells that aren't named, such as most elements' outer s, or in no orbital, as between the atoms. Most metals' empty p shells aren't projected on, so their neighbours' counts and shares take in part of that weight.", "The d shell of Y is wide enough to take in part of the neighbours' states, so its weight in the filled states and at the Fermi level can be too high.", "The remaining notes are on the crystal's structure and ground state.", "r²SCAN puts the magnetic metals Cr, Fe and Co too low in energy beside many of their compounds, so one that has been made can seem unstable, most of all where that element is among its competing phases.", "r²SCAN can give a metal moments that are too large, or that the real one lacks, and can choose the wrong order."], "caution": "The crystal's structure or ground state is in some doubt; see the notes after the results.", "values": {"filled_shells": {"Y 4d": {"electrons_per_atom": 2.0, "centre_eV": -3.53, "lower_mark_eV": -9.3, "upper_mark_eV": -0.7}, "Cr 3d": {"electrons_per_atom": 4.9, "centre_eV": -2.57, "lower_mark_eV": -6.8, "upper_mark_eV": -0.6}, "C 2p": {"electrons_per_atom": 3.3, "centre_eV": -4.85, "lower_mark_eV": -9.5, "upper_mark_eV": -1.9}}, "states_at_the_fermi_level_per_eV_per_atom": 0.38, "mean_states_per_eV_per_atom_in_ranges_from_the_fermi_level": {"−1.5 to 0 eV": 0.34, "−0.3 to 0 eV": 0.39, "0 to 0.3 eV": 0.42, "0 to 1.5 eV": 0.5}, "shares_at_the_fermi_level_percent": {"Cr 3d": 58, "Y 4d": 26, "C 2p": 13, "the rest": 3}, "states_at_the_fermi_level_per_eV_per_atom_of_its_element": {"Y 4d": 0.4, "Cr 3d": 0.88, "C 2p": 0.099}}, "structure": {"cell": {"a": 3.401, "c": 9.581}, "sites": [["Y", "2a", 0, 0, 0], ["Cr", "2c", "1/3", "2/3", 0.25], ["C", "4f", "1/3", "2/3", 0.6725]], "relaxed_in": "r²SCAN", "starting_structure": "a calculated one from the Open Quantum Materials Database"}, "ground_state": {"method": "r²SCAN", "program": "our DFT code", "energy_above_hull_meV_per_atom": 46, "magnetic_order": "antiferromagnetic"}, "notes_on_the_results": {"notes": ["Within 1.5 eV of the Fermi level the density of states, per eV and atom and averaged over about 0.1 eV, is highest (0.60) at +0.55 eV. Within 1.5 eV of the Fermi level it is lowest (0.26) at −1.00 eV.", "The remaining notes are on the crystal's structure and ground state.", "In its magnetic order, a distortion shifts atoms by up to 0.02 Å, which is averaged out in the structure that is given."]}, "run_times": {"this_property": ["Our DFT code, r²SCAN single point with density of states (16 atoms, 240 k-points, 1,463-point k-mesh for the density of states, spin-polarised): 69 s on 16 vCPUs (AMD EPYC)."]}}